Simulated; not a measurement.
{"material": "amorphous SiO₂/largely crystalline HfO₂ with an oxide layer of 75% U and 25% Be", "family": "dipole layers between amorphous silica and largely crystalline hafnia", "design": {"dopant": "Be", "codopant": "U", "share": 75}, "added_cations_1e14_per_cm2": {"Be": 1.81, "U": 5.44}, "method": "Learned potentials made this structure. NEP89 quenched the two films, and PET-MAD relaxed them, and then, with every mass set to 25 u, melted the middle of the stack at 5000 K, held it at 3200 K for 4.5 ps, cooled it to 1400 K in 9 ps and then to 100 K, and relaxed it. r²SCAN at 500 eV (PAW, Γ point, dipole correction) then relaxed it for up to 12 steps, towards 0.12 eV/Å. Atoms tagged 0 stayed where the potentials put them, and those tagged 2 moved as one body. The undoped stacks' and crystalline oxides' values were calculated beforehand in the DFT code, with the same PAW files. A threshold shift is the vacuum step of a blank, which is the same stack with a layer of HfO₂, less this stack's.", "check_against_measurements": "This method missed its check: for six elements, differences between mean shifts were 0.32 V off, where 0.25 was allowed and predicting no change gives 0.44. That supports a large change's direction, and not its size. The other quantities are unchecked. No measured shift was compared for Be. No measured shift was compared for U.", "limits": "There is no silicon channel, gate metal or fixed charge, and the layer was put at the interface by hand. The potentials have no explicit long-range electrostatics. PET-MAD's energies favour large dipoles more than r²SCAN's do, so it probably exaggerates differences between layers. The slab's free faces can set its gap. The melt's height is fixed by an assumed volume for each oxide, which the added thickness mostly repeats.", "note": "This is one small glass. Its step scatters from glass to glass by 0.6 to 1.2 V, depending on the layer, so only the mean of many is a prediction. A state's shares are as the DFT code divides it among the atoms, and another division would give other shares.", "zero_of_the_shifts": "The blank only adds HfO₂ to HfO₂, which should shift nothing, yet its vacuum step lies 0.26 ± 0.05 V from that of the stack with no layer, for an unknown cause. So the zero of these shifts is unsure by about that much, and those from the blank were mostly more negative than the measured ones. This layer's mean shift is negative from the blank and positive from the stack with no layer, so the calculation doesn't show which way it moves a threshold.", "threshold_shift_of_all_cells_V": {"mean": -0.044, "standard_error": 0.062, "cells": 123, "mean_from_the_stack_with_no_layer": 0.228}, "r2SCAN": {"vacuum_step_hafnia_less_silica_eV": -0.575, "slab_gap_eV": 0.87, "highest_filled_state_shares": {"O": 0.94, "Si": 0.0, "Hf": 0.05, "U": 0.01, "Be": 0.0}, "lowest_empty_state_shares": {"O": 0.07, "Si": 0.0, "Hf": 0.0, "U": 0.92, "Be": 0.0}, "threshold_shift_V": -1.216, "largest_force_left_eV_per_angstrom": 1.557, "dopants": {"Be": {"effective_coordination_number": 2.83, "oxygen_bond_angstrom": 1.544, "share_of_its_oxygens_on_Si": 1.0, "share_of_its_oxygens_on_Hf": 0.0}, "U": {"effective_coordination_number": 4.27, "oxygen_bond_angstrom": 2.025, "share_of_its_oxygens_on_Si": 0.14, "share_of_its_oxygens_on_Hf": 0.61}}, "Si_O_Si_bridges": 44, "oxygens_on_one_Si": 8, "O_O_bonds": 0}, "structure_from_the_learned_potentials": {"cell_angstrom": [10.5, 10.5, 30.0], "elements": "O O Si O Si O Si O O O O Si O Si O O Si O O O O O O Si O O O O Si O O O Si Si Si O O Si O O Si O Si O O Si Si O O Si O Si Si O Si Si O O O O O O O O O O O Si O O Si Si Hf O O Hf O Hf Hf O O O O O O Hf O Hf O O O O O Hf Hf O Hf Hf O O Hf Hf O O Hf Hf Hf O O Hf O Hf O O O O O O Hf Hf O O O Hf O Hf O O O O O O O O O O O O Hf O O O Hf Hf O O U O U U O Be O O U O O O O O O O O O Be U O U O O O O", "tags": "1110001100010010101011111100111101111010010011000101000010111001101101012222221122122222112122221221112112112121112222121212112111211111211211211111111111111111111111111111", "positions_angstrom": [[7.248, 2.758, 10.611], [3.376, 6.584, 9.467], [0.321, 6.319, 11.021], [10.055, 2.446, 9.092], [4.059, 4.326, 6.142], [10.076, 6.903, 7.934], [4.296, 4.667, 11.408], [8.438, 1.225, 12.517], [9.13, 8.247, 6.055], [6.52, 6.773, 7.897], [8.006, 0.011, 5.987], [3.964, 8.025, 9.955], [5.602, 4.932, 6.076], [1.937, 6.441, 5.834], [0.942, 7.322, 9.911], [5.473, 0.71, 6.724], [5.317, 3.441, 13.754], [7.048, 4.171, 8.129], [4.638, 2.58, 14.954], [9.766, 10.467, 7.84], [8.933, 0.246, 10.194], [5.551, 7.951, 9.986], [3.597, 9.17, 8.836], [3.232, 0.208, 9.259], [5.517, 4.676, 10.346], [9.443, 6.681, 11.783], [3.003, 5.303, 5.296], [2.064, 6.485, 7.459], [9.107, 10.497, 11.771], [2.299, 2.449, 16.578], [1.364, 4.295, 8.777], [6.884, 6.917, 12.388], [3.913, 1.186, 6.568], [8.057, 7.64, 11.613], [6.972, 4.168, 9.795], [3.099, 6.815, 19.219], [3.055, 4.364, 10.428], [9.46, 9.825, 6.35], [8.032, 5.237, 10.256], [7.665, 1.368, 8.182], [1.809, 9.397, 6.091], [8.019, 7.906, 9.991], [6.841, 5.403, 7.073], [6.835, 9.361, 8.1], [8.508, 9.076, 12.229], [0.561, 3.428, 9.903], [6.793, 7.977, 8.956], [0.389, 10.054, 5.566], [3.007, 0.001, 5.859], [3.952, 10.245, 11.877], [3.948, 2.685, 5.85], [2.838, 5.052, 8.96], [1.074, 7.456, 8.294], [0.328, 6.162, 5.529], [9.141, 1.09, 8.856], [9.542, 6.713, 6.407], [3.487, 8.686, 11.404], [3.537, 4.511, 7.623], [4.33, 0.499, 10.448], [6.543, 2.546, 13.259], [3.109, 10.412, 15.144], [3.166, 1.264, 8.014], [1.465, 8.93, 7.654], [1.142, 2.482, 11.097], [10.448, 4.755, 10.703], [2.218, 7.992, 5.329], [0.198, 0.078, 12.07], [7.755, 2.65, 12.202], [8.254, 5.712, 6.294], [1.758, 0.268, 9.934], [6.946, 0.243, 7.23], [1.404, 0.898, 11.401], [9.994, 9.034, 24.267], [2.99, 2.537, 22.698], [8.239, 4.941, 24.693], [8.242, 1.127, 23.178], [9.988, 2.539, 22.695], [4.741, 1.127, 23.182], [4.753, 5.329, 19.357], [8.236, 1.386, 21.051], [2.99, 7.785, 22.682], [1.242, 10.179, 24.699], [8.212, 6.648, 20.947], [8.245, 10.183, 24.699], [9.992, 5.258, 22.879], [6.492, 9.036, 24.271], [6.49, 0.012, 22.889], [1.243, 6.372, 23.161], [1.534, 6.15, 17.311], [6.59, 4.414, 19.141], [4.738, 10.182, 24.704], [0.688, 7.068, 14.831], [9.997, 7.785, 22.679], [2.992, 3.79, 24.28], [6.491, 3.794, 24.275], [8.239, 2.497, 24.651], [2.858, 2.743, 20.586], [9.99, 3.791, 24.277], [9.993, 0.012, 22.883], [4.291, 0.598, 17.233], [4.788, 0.226, 19.32], [8.328, 5.434, 19.317], [4.743, 2.495, 24.655], [4.696, 3.848, 20.743], [6.535, 8.1, 20.59], [1.242, 1.126, 23.177], [1.272, 5.505, 19.341], [1.24, 6.702, 21.029], [1.242, 7.736, 24.637], [10.159, 8.305, 20.628], [1.242, 4.935, 24.695], [10.374, 7.427, 16.921], [2.921, 4.283, 18.942], [10.024, 9.836, 19.18], [6.492, 5.258, 22.874], [8.244, 7.743, 24.633], [6.487, 2.538, 22.694], [2.993, 5.255, 22.881], [2.991, 8.239, 20.653], [8.242, 6.376, 23.159], [6.539, 9.489, 18.914], [4.743, 4.939, 24.695], [9.436, 1.846, 18.863], [2.991, 9.034, 24.269], [4.822, 3.304, 17.604], [3.21, 7.664, 17.34], [1.237, 2.492, 24.652], [4.917, 6.607, 20.99], [1.366, 9.256, 20.854], [7.072, 7.671, 15.067], [6.494, 7.788, 22.681], [6.533, 1.48, 19.055], [2.942, 1.349, 19.128], [8.25, 9.189, 20.776], [0.415, 0.638, 16.873], [8.723, 8.684, 17.086], [4.745, 7.742, 24.633], [4.795, 9.232, 20.79], [6.544, 2.86, 20.591], [2.992, 0.01, 22.886], [10.056, 4.434, 19.061], [4.759, 1.373, 21.015], [4.742, 6.374, 23.16], [10.048, 2.832, 20.582], [6.547, 6.924, 18.872], [8.685, 3.901, 12.51], [6.91, 7.541, 16.857], [1.465, 6.185, 12.151], [4.96, 0.136, 15.209], [8.329, 0.236, 19.098], [3.306, 9.267, 18.71], [5.786, 6.11, 13.068], [4.26, 6.046, 12.346], [8.514, 6.133, 17.207], [3.617, 4.027, 16.472], [2.636, 4.799, 14.979], [3.423, 7.479, 15.147], [4.29, 3.464, 12.475], [4.531, 5.932, 17.235], [8.301, 3.925, 20.834], [2.65, 0.588, 12.382], [10.208, 7.087, 18.98], [1.16, 1.553, 21.096], [1.473, 8.725, 16.962], [8.881, 4.953, 11.47], [2.357, 6.691, 13.848], [1.27, 4.011, 20.809], [2.154, 0.489, 17.272], [5.702, 4.964, 14.148], [6.697, 0.255, 15.56], [5.018, 10.188, 13.058], [5.052, 8.586, 16.69]]}, "structure_after_r2SCAN": {"cell_angstrom": [10.5, 10.5, 30.0], "elements": "O O Si O Si O Si O O O O Si O Si O O Si O O O O O O Si O O O O Si O O O Si Si Si O O Si O O Si O Si O O Si Si O O Si O Si Si O Si Si O O O O O O O O O O O Si O O Si Si Hf O O Hf O Hf Hf O O O O O O Hf O Hf O O O O O Hf Hf O Hf Hf O O Hf Hf O O Hf Hf Hf O O Hf O Hf O O O O O O Hf Hf O O O Hf O Hf O O O O O O O O O O O O Hf O O O Hf Hf O O U O U U O Be O O U O O O O O O O O O Be U O U O O O O", "tags": "1110001100010010101011111100111101111010010011000101000010111001101101012222221122122222112122221221112112112121112222121212112111211111211211211111111111111111111111111111", "positions_angstrom": [[7.306, 2.782, 10.631], [3.4, 6.614, 9.463], [0.48, 6.333, 11.105], [10.055, 2.446, 9.092], [4.059, 4.326, 6.142], [10.076, 6.903, 7.934], [4.428, 4.734, 11.296], [8.584, 1.299, 12.518], [9.13, 8.247, 6.055], [6.52, 6.773, 7.897], [8.006, 0.011, 5.987], [3.998, 8.044, 9.962], [5.602, 4.932, 6.076], [1.937, 6.441, 5.834], [0.996, 7.308, 9.912], [5.473, 0.71, 6.724], [5.486, 3.617, 13.655], [7.048, 4.171, 8.129], [4.828, 2.966, 14.954], [9.766, 10.467, 7.84], [9.009, 0.275, 10.212], [5.581, 7.956, 10.009], [3.629, 9.173, 8.839], [3.274, 0.212, 9.25], [5.662, 4.773, 10.278], [9.544, 6.709, 11.757], [3.003, 5.303, 5.296], [2.064, 6.485, 7.459], [9.245, 10.559, 11.781], [3.036, 3.245, 16.91], [1.369, 4.327, 8.794], [7.032, 7.045, 12.344], [3.913, 1.186, 6.568], [8.21, 7.723, 11.563], [7.088, 4.181, 9.772], [4.237, 7.641, 18.892], [3.164, 4.382, 10.376], [9.46, 9.825, 6.35], [8.217, 5.198, 10.168], [7.665, 1.368, 8.182], [1.809, 9.397, 6.091], [8.068, 7.927, 9.946], [6.841, 5.403, 7.073], [6.835, 9.361, 8.1], [8.654, 9.136, 12.203], [0.582, 3.432, 9.91], [6.793, 7.977, 8.956], [0.389, 10.054, 5.566], [3.007, 0.001, 5.859], [4.126, 10.34, 11.853], [3.948, 2.685, 5.85], [2.844, 5.089, 8.938], [1.074, 7.456, 8.294], [0.328, 6.162, 5.529], [9.141, 1.09, 8.856], [9.542, 6.713, 6.407], [3.583, 8.735, 11.45], [3.537, 4.511, 7.623], [4.418, 0.531, 10.382], [6.63, 2.541, 13.284], [3.83, 10.974, 15.266], [3.166, 1.264, 8.014], [1.465, 8.93, 7.654], [1.215, 2.482, 11.07], [10.594, 4.758, 10.822], [2.218, 7.992, 5.329], [0.326, 0.11, 12.108], [7.845, 2.689, 12.204], [8.254, 5.712, 6.294], [1.828, 0.245, 9.967], [6.946, 0.243, 7.23], [1.526, 0.92, 11.42], [11.212, 9.978, 23.949], [4.209, 3.481, 22.38], [9.458, 5.885, 24.375], [9.461, 2.071, 22.86], [11.207, 3.483, 22.377], [5.96, 2.071, 22.863], [5.943, 6.214, 18.995], [9.521, 2.267, 20.696], [4.209, 8.729, 22.364], [2.46, 11.123, 24.381], [9.334, 7.564, 20.628], [9.464, 11.127, 24.381], [11.211, 6.202, 22.561], [7.711, 9.98, 23.953], [7.709, 0.956, 22.571], [2.462, 7.316, 22.843], [2.571, 6.884, 17.035], [7.75, 5.215, 18.76], [5.957, 11.126, 24.386], [1.324, 7.819, 14.664], [11.216, 8.729, 22.361], [4.211, 4.734, 23.962], [7.71, 4.738, 23.957], [9.458, 3.441, 24.332], [4.063, 3.608, 20.281], [11.209, 4.735, 23.959], [11.212, 0.956, 22.565], [5.552, 1.359, 16.925], [5.987, 1.098, 18.928], [9.444, 6.324, 19.014], [5.962, 3.439, 24.337], [5.888, 4.781, 20.414], [7.699, 8.937, 20.238], [2.46, 2.07, 22.859], [2.421, 6.376, 19.116], [2.458, 7.649, 20.741], [2.46, 8.68, 24.319], [11.446, 9.233, 20.338], [2.461, 5.879, 24.377], [11.391, 8.17, 16.712], [4.045, 5.095, 18.686], [11.403, 10.796, 18.851], [7.71, 6.202, 22.555], [9.463, 8.687, 24.314], [7.706, 3.482, 22.376], [4.212, 6.199, 22.563], [4.246, 9.102, 20.313], [9.461, 7.32, 22.841], [7.74, 10.247, 18.391], [5.962, 5.883, 24.377], [10.747, 2.724, 18.519], [4.21, 9.978, 23.951], [5.813, 4.057, 17.22], [4.202, 8.403, 16.974], [2.456, 3.436, 24.334], [6.06, 7.536, 20.673], [2.644, 10.171, 20.53], [8.228, 8.195, 14.914], [7.712, 8.732, 22.362], [7.793, 2.267, 18.762], [4.144, 2.055, 18.923], [9.473, 10.119, 20.298], [1.408, 1.322, 16.364], [9.912, 9.706, 16.864], [5.964, 8.686, 24.314], [6.033, 10.142, 20.404], [7.697, 3.739, 20.257], [4.21, 0.954, 22.568], [11.204, 5.326, 18.791], [5.995, 2.313, 20.662], [5.961, 7.318, 22.842], [11.233, 3.773, 20.286], [7.539, 7.729, 18.582], [8.692, 3.988, 12.514], [8.075, 8.81, 16.626], [1.624, 6.332, 12.233], [5.704, 0.654, 15.013], [9.628, 1.135, 18.787], [4.447, 10.078, 18.342], [5.97, 6.223, 12.944], [4.477, 6.152, 12.177], [9.607, 7.141, 17.037], [4.374, 4.74, 16.335], [3.166, 5.442, 14.753], [4.082, 8.02, 14.743], [4.479, 3.568, 12.388], [5.399, 6.593, 16.899], [9.447, 4.82, 20.529], [2.803, 0.643, 12.377], [11.361, 7.938, 18.792], [2.347, 2.474, 20.752], [2.443, 9.472, 16.891], [8.977, 5.009, 11.459], [2.861, 7.132, 13.624], [2.459, 4.931, 20.573], [2.911, 1.188, 17.316], [5.955, 5.113, 14.011], [7.551, 0.401, 15.24], [5.29, 10.316, 12.92], [5.946, 9.186, 16.203]]}, "run_times": ["melt and quench of 2 cells with the learned potential PET-MAD, 64 runs (172 atoms): 2,895 to 4,950 s each on 4 vCPUs (AMD EPYC, Intel Xeon).", "r²SCAN relaxation, 128 runs (172 atoms): 465 to 4,455 s each on 16 vCPUs (AMD EPYC, Intel Xeon).", "HSE06 single point, 4 runs (172 atoms): 569 to 924 s each on 16 vCPUs (AMD EPYC)."]}